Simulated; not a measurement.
{"formula": "La2NiO4", "space_group": "Cmce", "property": "refractive index and optical absorption", "method": {"name": "r²SCAN+U by independent particles, moved to HSE06's gap, without excitons, local fields, phonons or spin–orbit coupling", "program": "dft", "known_error": "We have no test on magnets, and in our tests on 54 other crystals with direct gaps over 1.2 eV, it missed the refractive index measured below the gap by 3% on average."}, "notes": ["In a magnet one shift for all transitions is crude, and those within an ion's own shell, which colour many such crystals, are missing. r²SCAN+U misplaces the f levels of La, so the transitions from or to them are unreliable.", "The onsets share the error of HSE06's gap. In our tests on 44 magnetic insulators of 3d metals, HSE06 missed the measured gap, mostly an edge of absorption, by 0.7 eV on average, and was usually too wide.", "Coordinates of k are in the reciprocal axes of the conventional cell.", "The remaining notes are on the crystal's structure and ground state.", "In our tests on oxides of divalent Mn or Ni, the gap in r²SCAN with a U was mostly too narrow, by up to 1.8 eV.", "r²SCAN+U can choose the wrong magnetic order, or give one to a crystal that really has none."], "values": {"refractive_index_at_long_wavelengths": 2.13, "electronic_permittivity": 4.56, "refractive_index_at_589_nm": 2.19, "refractive_index_at_589_nm_by_polarisation": {"along a": 2.15, "along b": 2.23, "along c": 2.18}, "birefringence_at_long_wavelengths": 0.083, "birefringence_at_589_nm": 0.087, "abbe_number": 31, "onset_of_direct_absorption_at_1_per_μm_eV": 4.38, "onset_above_band_gap_eV": 0.96, "onset_of_direct_absorption_at_10_per_μm_eV": 5.15, "direct_absorption_at_589_nm_per_μm": 0, "efficiency_of_an_ideal_solar_cell_0.5_μm_thick_by_direct_absorption_percent": 0.0}, "structure": {"cell": {"a": 5.475, "b": 12.445, "c": 5.609}, "sites": [["La", "8f", 0, 0.1366, 0.4873], ["Ni", "4a", 0, 0, 0], ["O", "8e", 0.25, 0.4866, 0.25], ["O", "8f", 0, 0.1778, 0.0526]], "relaxed_in": "r²SCAN+U (U = 2.4 eV on Ni)", "starting_structure": "a measured one from the Crystallography Open Database"}, "measured": ["The measured optical gap is 4 eV, for charge-transfer excitations, at an unstated temperature, taken here to be of the form with space group Cmce (quoted by Homes et al., arXiv:cond-mat/0207003, 2002).", "A measured optical gap includes the effect of vibrations, which usually narrow it, by as much as 1 eV in the widest gaps. The exciton's binding lowers it too, and only some calculations include that. It can lie above a calculated one where the gap is indirect or forbidden, or where it is read from a Tauc plot, which depends on the kind of transition that is assumed."], "ground_state": {"method": "r²SCAN+U", "program": "dft", "energy_above_hull_meV_per_atom": 10, "magnetic_order": "antiferromagnetic"}, "notes_on_the_results": {"notes": ["Every transition is moved up by 0.93 eV, which makes the least direct gap 3.97 eV, as in HSE06. The band gap in HSE06 is 3.42 eV, and without phonons nothing is absorbed between the two.", "The transition across r²SCAN+U's least direct gap, at the zone-boundary point k = (0, 1, 0), is forbidden or nearly so: its Kane energy 2|p|²/m is under 0.01 eV. The first transition at that point whose mean Kane energy is 1 eV or more lies 2.11 eV higher.", "Direct absorption that is under 1 per μm, but can still matter in a thick piece, begins at the least direct gap of 3.97 eV.", "Some polarisation reaches 1 per μm at 4.35 eV, and at 4.77 eV all of them do, a spread of 0.42 eV. By axis, it is first reached at 4.35 eV along a, 4.77 eV along b and 4.43 eV along c.", "Up to 11 eV, the mean ε₂, smoothed, has peaks of 5.9 at 7.3 eV and 6.5 at 9.5 eV."]}, "run_times": {"this_property": ["HSE06 single point with band energies (14 atoms, 36 k-points, bands at 2 k-points, spin-polarised): 3.1 min on 16 vCPUs (Intel Xeon).", "r²SCAN+U single point with independent-particle optics, 2 runs (14 atoms, 200 k-points, spin-polarised): 30 s (1 k-point for the optics, 81 empty bands) and 13 min (100 empty bands) on 16 vCPUs.", "Together these used 4.4 vCPU-hours."]}}